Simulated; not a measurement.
{"formula": "BaLa2Ag3", "space_group": "P4/mmm", "property": "Bader charges", "method": {"name": "r²SCAN, with Bader's analysis of the density", "program": "our DFT code", "known_error": "In our tests on over 100 crystals, our DFT code's and VASP's mean charges of an element differed by 0.01 e in the median, and by about 0.3 e at most, in perchlorates, where our DFT code's match a calculation with all the electrons."}, "notes": ["A Bader charge is not an oxidation state: in a salt it's usually smaller, and in an alloy it also counts how the atoms share the space.", "Our own script averages the atoms' charges, and gives any maximum of the density on a bond between two like atoms of a non-metal or metalloid to those atoms.", "Electrons between the atoms, as in an electride, count as an atom's unless the density has a maximum there."], "values": {"mean_charges_e": {"Ba": 1.11, "La": 1.34, "Ag": -1.26}, "mean_basin_volumes_Å3": {"Ba": 30.1, "La": 25.0, "Ag": 32.7}}, "structure": {"cell": {"a": 3.909, "c": 11.664}, "sites": [["Ba", "1a", 0, 0, 0], ["La", "2g", 0, 0, 0.3391], ["Ag", "1d", 0.5, 0.5, 0.5], ["Ag", "2h", 0.5, 0.5, 0.1985]], "relaxed_in": "r²SCAN", "starting_structure": "a calculated one from the Alexandria database"}, "ground_state": {"method": "r²SCAN", "program": "our DFT code", "energy_above_hull_meV_per_atom": 23, "magnetic_order": "none"}, "run_times": {"this_property": ["Our DFT code, r²SCAN single point with Bader charges (6 atoms, 486 k-points): 20 s on 4 vCPUs (AMD EPYC)."]}}